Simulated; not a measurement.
{"formula": "BaTa6O16", "space_group": "Amm2", "property": "surface energy and band edges", "of": {"face": "(0 1 1)", "terminations": ["O, with O at 1.07 Å and Ta2O2 at 1.21 Å beneath it as cut", "O, with TaO at 0.73 Å and O at 0.97 Å beneath it as cut"]}, "method": {"name": "r²SCAN on a slab", "program": "dft"}, "notes": ["The cut parts a slightly buckled plane of atoms, and a face that ends in the whole plane can have very different values.", "The cut breaks 11.3 Ta–O (1.94 to 2.13 Å) bonds per nm², for the two new faces together.", "The slab's two sides differ, so its energy and stress are their means, and any pair of numbers is in the order of the terminations.", "The slab is bare and stoichiometric. A learned potential (PET-OMat) chose its cut.", "The values leave out spin–orbit coupling.", "The remaining notes are on the crystal's structure and ground state.", "The gap in r²SCAN is typically 20 to 30% too narrow, by our tests."], "caution": "Some of these results are doubtful; see the notes after them.", "values": {"mean_surface_energy_J_per_m2": null, "ionisation_energy_eV": null, "electron_affinity_eV": null}, "structure": {"cell": {"a": 3.882, "b": 10.283, "c": 15.124}, "sites": [["Ba", "2a", 0, 0, -0.0001], ["Ta", "2b", 0.5, 0, 0.1943], ["Ta", "2b", 0.5, 0, 0.4074], ["Ta", "4e", 0.5, 0.1852, 0.5848], ["Ta", "4e", 0.5, 0.1858, 0.8334], ["O", "2a", 0, 0, 0.1856], ["O", "2a", 0, 0, 0.4032], ["O", "2b", 0.5, 0, 0.5427], ["O", "2b", 0.5, 0, 0.8777], ["O", "4d", 0, 0.1763, 0.8515], ["O", "4d", 0, 0.1908, 0.5812], ["O", "4e", 0.5, 0.1225, 0.2944], ["O", "4e", 0.5, 0.1269, 0.0951], ["O", "4e", 0.5, 0.1504, 0.7112], ["O", "4e", 0.5, 0.1983, 0.4473]], "relaxed_in": "r²SCAN", "starting_structure": "a calculated one from the Materials Project", "slab": {"atoms": 69, "thickness_A": 25.5, "surface_cell": {"a": 3.88, "b": 9.14, "gamma": 90.0}}}, "ground_state": {"method": "r²SCAN", "program": "dft", "energy_above_hull_meV_per_atom": 7, "magnetic_order": "none"}, "notes_on_the_results": {"notes": ["As cut, the slab has an electric field inside, from a polar cut or from charge that passes between its sides, and it wasn't relaxed. Another termination of this face needn't have one. Such a field tilts a slab's levels, and makes its energy depend on its thickness. So its figures are unreliable, and none is given as a value."], "on_the_method": {"known_error": "None applies, since it gives no value."}}, "run_times": {"this_property": ["The learned potential PET-OMat, first guess at the structure, which DFT may not use (23 atoms): 10 s on 4 vCPUs (Intel Xeon).", "The learned potential PET-OMat, screening and relaxations of candidate slabs, 5 runs (at most 128 atoms): from 2.2 min (1 face) to 12 min (12 faces) on 16 vCPUs, summing to 26 min.", "r²SCAN single point, 22 runs: from 34 s (69 atoms, 12 k-points, cell with vacuum) to 11 min (115 atoms, 56 k-points, cell with vacuum) on 16 vCPUs (AMD EPYC), summing to 62 min.", "r²SCAN single point, 7 runs: from 22 s (23 atoms, 60 k-points) to 59 s (23 atoms, 128 k-points) on 4 vCPUs (AMD EPYC), summing to 4.0 min.", "r²SCAN relaxation in a fixed cell, 2 runs (5 k-points, cell with vacuum): 56 s (69 atoms, 9 steps) and 2.6 min (115 atoms, 10 steps) on 16 vCPUs (AMD EPYC).", "r²SCAN single point with band energies (115 atoms, 16 k-points, bands at 21 k-points, cell with vacuum): 4.5 min on 16 vCPUs (AMD EPYC).", "r²SCAN single point with band energies, 2 runs (23 atoms, bands at 1 k-point): 19 s (32 k-points) and 29 s (54 k-points) on 4 vCPUs (AMD EPYC).", "HSE06 single point with band energies (23 atoms, 54 k-points, bands at 3 k-points): 48 s on 16 vCPUs (AMD EPYC).", "Together these used 26 vCPU-hours.", "These runs were for 7 cuts of its faces together."]}}